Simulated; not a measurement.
{"formula": "ScInMo2O8", "space_group": "P-3m1", "property": "large polarons", "method": {"name": "r²SCAN+U (U = 2.7 eV on Mo), by Fröhlich's model and Feynman's solution of it, from the band masses, the Born charges and the vibrations at Γ", "program": "dft", "known_error": "In our tests on six simple semiconductors and halides, the electrons' coupling lay within 20% of the value that follows from measurements in five (listed by Devreese, arXiv:cond-mat/0004497) and was half of it in CuCl (whose measured phonon we took from memory), and holes, edges of d or f bands and compounds of Pb, Bi or Po weren't tested."}, "notes": ["Spin–orbit coupling is left out. Where an edge is made of the levels of In, other than s levels, it can change that carrier's mass severalfold, and the other values change with the mass.", "Masses are in electron masses, at the polar phonons' energy from each band edge, and α is the Fröhlich coupling. The model leaves out short-range forces, which can trap a carrier whatever its α.", "The remaining notes are on the crystal's structure and ground state.", "In our tests on oxides, the gap in r²SCAN with a U missed measured ones by 0.5 eV on average, and was about as often too wide as too narrow."], "caution": "Some of these results are doubtful; see the notes after them.", "values": {"electron_frohlich_coupling": null, "electron_polaron_binding_meV": null, "electron_polaron_mass_m_e": null, "hole_frohlich_coupling": null, "hole_polaron_binding_meV": null, "hole_polaron_mass_m_e": null, "mean_longitudinal_polar_phonon_meV": null}, "structure": {"cell": {"a": 5.82, "c": 7.285}, "sites": [["Sc", "1a", 0, 0, 0], ["In", "1b", 0, 0, 0.5], ["Mo", "2d", "1/3", "2/3", 0.2497], ["O", "2d", "1/3", "2/3", 0.4859], ["O", "6i", 0.1655, 0.8345, 0.1725]], "relaxed_in": "r²SCAN+U (U = 2.7 eV on Mo)", "starting_structure": "a calculated one from the Open Quantum Materials Database"}, "ground_state": {"method": "r²SCAN+U", "program": "dft", "energy_above_hull_meV_per_atom": 150, "magnetic_order": "none"}, "notes_on_the_results": {"notes": ["A polar vibration is so soft that the coupling depends on small errors in the forces. The lowest polar one lies at 26 cm⁻¹, and its kinetic energy is 74% In and 12% O. Adding (2.5 meV)² to the square of each vibration's energy changes the coupling by more than our limit of 8%.", "ε∞ is 3.63 and ε₀ is too large to be sure of, and 1/ε∞ − 1/ε₀, as a mean over directions, is 0.240. The longitudinal polar modes that screen most lie between 6 and 117 meV. One mean stands for them only roughly. Of all this, only ε∞ counts as a value.", "Electrons, at Γ: the conductivity mass is 1.6, and α uses ⟨√m⟩² = 1.8, over 2 bands. Summed over the polar modes, α is 8.53, and with a mean phonon of 29 meV the length √(ħ/2mω) is 8.5 Å. The polaron is bound by 306 meV, and its mass is 180. With the band's anisotropy, the coupling is taken to add to the polaron's mass as α = 10.10 would in a round band. The bands' mixing, which is left out, would make the polaron heavier. By direction and band, the masses run from about 0.80 to 9.0 or more, so one mass stands for them only roughly. The polaron's binding and mass are unsure, since so strongly coupled a carrier may well trap itself and hop, which a large polaron's model doesn't describe. At 0.43 Å⁻¹ from this edge the band is still within 0.03 eV of it, where even the heaviest fitted mass would put it 0.08 eV away. So the band is flatter along that way than the model takes it to be, or has another valley there, and these carriers' values are rough. None of these numbers for the electrons counts as a value, since they rest on that soft vibration.", "Holes, at A: the conductivity mass is 1.7, and α uses ⟨√m⟩² = 2.2. Summed over the polar modes, α is 8.81, and with a mean phonon of 30 meV the length √(ħ/2mω) is 7.6 Å. The polaron is bound by 335 meV, and its mass is 510. With the band's anisotropy, the coupling is taken to add to the polaron's mass as α = 12.16 would in a round band. By direction and band, the masses run from about 0.74 to 4.8 or more, so one mass stands for them only roughly. The polaron's binding and mass are unsure, since so strongly coupled a carrier may well trap itself and hop, which a large polaron's model doesn't describe. Another valley at H, 0.07 eV further from the gap, is left out. None of these numbers for the holes counts as a value, since they rest on that soft vibration."]}, "run_times": {"this_property": ["r²SCAN+U DFPT Γ-point phonons, permittivity and Born charges with their ground state (12 atoms, 4×4×4 k-mesh, further k-points of its own for the field's response): 30 s on 16 vCPUs (AMD EPYC).", "r²SCAN+U single point with band energies, 2 runs (12 atoms, 240 k-points, bands at 56 k-points): 10 to 14 s each on 16 vCPUs (AMD EPYC).", "r²SCAN+U single point with band energies, 3 runs (12 atoms, 240 k-points, bands at 4 k-points): 8 to 9 s each on 4 vCPUs (AMD EPYC), summing to 26 s.", "Together these used 16 vCPU-minutes."]}}